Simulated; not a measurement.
{"series": "Responses to fields and strains: AlN with 2 X on cation sites and 2 Hf on cation sites, in a cell of 48 formula units, stress-free", "what_changes": "the element X", "about": "These values are gathered from the members' own records, and the series may have further members that aren't given here. A pair of members is compared in the methods that have both. The methods disagree on it if two put it in opposite orders, each by more than any stated margin, and it's otherwise too close to tell if one is within that margin. Signs are counted likewise. A percentage is null where the mean size is within the margin. Agreement between methods doesn't show that they're right.", "quantities": [{"quantity": "the wurtzite phase's static permittivity along c", "methods_and_checks": ["DFT, for one domain at 0 K, from structures that the learned potential PET-MAD proposed. Each functional has its own relaxations. Against measurements, the static permittivity of stress-free cells in r²SCAN+rVV10 had errors of −35 to +15% (9 values) in AlN and its alloys."], "members": [{"member": "Mg", "r²SCAN+rVV10": 9.76, "r²SCAN": 9.78, "PBEsol": 10.45, "LDA": 10.18, "HSE06": 9.77}, {"member": "Ca", "r²SCAN+rVV10": 10.11, "r²SCAN": 10.13, "PBEsol": 10.81, "LDA": 10.54, "HSE06": 10.11}, {"member": "Zn", "r²SCAN+rVV10": 9.84, "r²SCAN": 9.86, "PBEsol": 10.53, "LDA": 10.25, "HSE06": 9.85}, {"member": "Be", "r²SCAN+rVV10": 9.84, "r²SCAN": 9.86, "PBEsol": 10.51, "LDA": 10.24, "HSE06": 9.85}, {"member": "Sr", "r²SCAN+rVV10": 10.87, "r²SCAN": 10.92, "PBEsol": 11.51, "LDA": 11.24, "HSE06": 10.83}], "agreement": {"margin": 0.05, "all methods": {"on_each_member's_sign": {"agree": 5, "disagree": 0}, "on_each_pair's_order": {"agree": 9, "disagree": 0, "too_close_to_tell": 1}}, "r²SCAN against r²SCAN+rVV10": {"on_each_member's_sign": {"agree": 5, "disagree": 0}, "on_each_pair's_order": {"agree": 9, "disagree": 0, "too_close_to_tell": 1}, "mean_difference": 0.026, "mean_absolute_difference_as_percent_of_the_mean_size": 0.3, "mean_absolute_difference_in_changes_between_members_as_percent_of_their_mean_size": 2.4}, "PBEsol against r²SCAN+rVV10": {"on_each_member's_sign": {"agree": 5, "disagree": 0}, "on_each_pair's_order": {"agree": 9, "disagree": 0, "too_close_to_tell": 1}, "mean_difference": 0.678, "mean_absolute_difference_as_percent_of_the_mean_size": 6.7, "mean_absolute_difference_in_changes_between_members_as_percent_of_their_mean_size": 5.6}, "LDA against r²SCAN+rVV10": {"on_each_member's_sign": {"agree": 5, "disagree": 0}, "on_each_pair's_order": {"agree": 9, "disagree": 0, "too_close_to_tell": 1}, "mean_difference": 0.406, "mean_absolute_difference_as_percent_of_the_mean_size": 4.0, "mean_absolute_difference_in_changes_between_members_as_percent_of_their_mean_size": 5.6}, "HSE06 against r²SCAN+rVV10": {"on_each_member's_sign": {"agree": 5, "disagree": 0}, "on_each_pair's_order": {"agree": 9, "disagree": 0, "too_close_to_tell": 1}, "mean_difference": -0.002, "mean_absolute_difference_as_percent_of_the_mean_size": 0.1, "mean_absolute_difference_in_changes_between_members_as_percent_of_their_mean_size": 4.4}}}, {"quantity": "the wurtzite phase's e33, in C/m²", "methods_and_checks": ["DFT, for one domain at 0 K, from structures that the learned potential PET-MAD proposed. Each functional has its own relaxations. Against measurements, the constants e of stress-free cells in r²SCAN+rVV10 had errors of −13 to +24% (14 values) in AlN and its alloys."], "members": [{"member": "Mg", "r²SCAN+rVV10": 1.7, "r²SCAN": 1.65, "PBEsol": 1.78, "LDA": 1.85, "HSE06": 1.73}, {"member": "Ca", "r²SCAN+rVV10": 1.72, "r²SCAN": 1.67, "PBEsol": 1.8, "LDA": 1.87, "HSE06": 1.75}, {"member": "Zn", "r²SCAN+rVV10": 1.63, "r²SCAN": 1.58, "PBEsol": 1.7, "LDA": 1.77, "HSE06": 1.66}, {"member": "Be", "r²SCAN+rVV10": 1.64, "r²SCAN": 1.58, "PBEsol": 1.72, "LDA": 1.79, "HSE06": 1.67}, {"member": "Sr", "r²SCAN+rVV10": 1.7, "r²SCAN": 1.65, "PBEsol": 1.77, "LDA": 1.84, "HSE06": 1.72}], "agreement": {"margin": 0.015, "all methods": {"on_each_member's_sign": {"agree": 5, "disagree": 0}, "on_each_pair's_order": {"agree": 8, "disagree": 0, "too_close_to_tell": 2}}, "r²SCAN against r²SCAN+rVV10": {"on_each_member's_sign": {"agree": 5, "disagree": 0}, "on_each_pair's_order": {"agree": 8, "disagree": 0, "too_close_to_tell": 2}, "mean_difference": -0.052, "mean_absolute_difference_as_percent_of_the_mean_size": 3.1, "mean_absolute_difference_in_changes_between_members_as_percent_of_their_mean_size": 8.3}, "PBEsol against r²SCAN+rVV10": {"on_each_member's_sign": {"agree": 5, "disagree": 0}, "on_each_pair's_order": {"agree": 8, "disagree": 0, "too_close_to_tell": 2}, "mean_difference": 0.076, "mean_absolute_difference_as_percent_of_the_mean_size": 4.5, "mean_absolute_difference_in_changes_between_members_as_percent_of_their_mean_size": 12.5}, "LDA against r²SCAN+rVV10": {"on_each_member's_sign": {"agree": 5, "disagree": 0}, "on_each_pair's_order": {"agree": 8, "disagree": 0, "too_close_to_tell": 2}, "mean_difference": 0.146, "mean_absolute_difference_as_percent_of_the_mean_size": 8.7, "mean_absolute_difference_in_changes_between_members_as_percent_of_their_mean_size": 12.5}, "HSE06 against r²SCAN+rVV10": {"on_each_member's_sign": {"agree": 5, "disagree": 0}, "on_each_pair's_order": {"agree": 8, "disagree": 0, "too_close_to_tell": 2}, "mean_difference": 0.028, "mean_absolute_difference_as_percent_of_the_mean_size": 1.7, "mean_absolute_difference_in_changes_between_members_as_percent_of_their_mean_size": 8.3}}}, {"quantity": "the wurtzite phase's d33 with its plane clamped, in pm/V", "methods_and_checks": ["DFT, for one domain at 0 K, from structures that the learned potential PET-MAD proposed. Each functional has its own relaxations. Against measurements, the constants d of stress-free cells in r²SCAN+rVV10 had errors of −22 to +28% (9 values) in AlN and its alloys."], "members": [{"member": "Mg", "r²SCAN+rVV10": 4.98, "r²SCAN": 4.82, "PBEsol": 5.67, "LDA": 5.64, "HSE06": 5.12}, {"member": "Ca", "r²SCAN+rVV10": 5.26, "r²SCAN": 5.1, "PBEsol": 6.0, "LDA": 5.97, "HSE06": 5.39}, {"member": "Zn", "r²SCAN+rVV10": 4.63, "r²SCAN": 4.48, "PBEsol": 5.25, "LDA": 5.21, "HSE06": 4.78}, {"member": "Be", "r²SCAN+rVV10": 4.62, "r²SCAN": 4.48, "PBEsol": 5.28, "LDA": 5.26, "HSE06": 4.77}, {"member": "Sr", "r²SCAN+rVV10": 5.16, "r²SCAN": 5.04, "PBEsol": 5.84, "LDA": 5.8, "HSE06": 5.27}], "agreement": {"margin": 0.05, "all methods": {"on_each_member's_sign": {"agree": 5, "disagree": 0}, "on_each_pair's_order": {"agree": 9, "disagree": 0, "too_close_to_tell": 1}}, "r²SCAN against r²SCAN+rVV10": {"on_each_member's_sign": {"agree": 5, "disagree": 0}, "on_each_pair's_order": {"agree": 9, "disagree": 0, "too_close_to_tell": 1}, "mean_difference": -0.146, "mean_absolute_difference_as_percent_of_the_mean_size": 3.0, "mean_absolute_difference_in_changes_between_members_as_percent_of_their_mean_size": 5.5}, "PBEsol against r²SCAN+rVV10": {"on_each_member's_sign": {"agree": 5, "disagree": 0}, "on_each_pair's_order": {"agree": 9, "disagree": 0, "too_close_to_tell": 1}, "mean_difference": 0.678, "mean_absolute_difference_as_percent_of_the_mean_size": 13.8, "mean_absolute_difference_in_changes_between_members_as_percent_of_their_mean_size": 14.9}, "LDA against r²SCAN+rVV10": {"on_each_member's_sign": {"agree": 5, "disagree": 0}, "on_each_pair's_order": {"agree": 9, "disagree": 0, "too_close_to_tell": 1}, "mean_difference": 0.646, "mean_absolute_difference_as_percent_of_the_mean_size": 13.1, "mean_absolute_difference_in_changes_between_members_as_percent_of_their_mean_size": 15.5}, "HSE06 against r²SCAN+rVV10": {"on_each_member's_sign": {"agree": 5, "disagree": 0}, "on_each_pair's_order": {"agree": 9, "disagree": 0, "too_close_to_tell": 1}, "mean_difference": 0.136, "mean_absolute_difference_as_percent_of_the_mean_size": 2.8, "mean_absolute_difference_in_changes_between_members_as_percent_of_their_mean_size": 5.5}}}, {"quantity": "the wurtzite phase's thickness coupling kt², in %", "methods_and_checks": ["DFT, for one domain at 0 K, from structures that the learned potential PET-MAD proposed. Each functional has its own relaxations. Against measurements, the coupling of stress-free cells in r²SCAN+rVV10 had errors of −4 to +94% (7 values) in AlN and its alloys."], "members": [{"member": "Mg", "r²SCAN+rVV10": 8.9, "r²SCAN": 8.4, "PBEsol": 9.8, "LDA": 10.4, "HSE06": 9.3}, {"member": "Ca", "r²SCAN+rVV10": 9.2, "r²SCAN": 8.7, "PBEsol": 10.1, "LDA": 10.7, "HSE06": 9.5}, {"member": "Zn", "r²SCAN+rVV10": 8.0, "r²SCAN": 7.5, "PBEsol": 8.8, "LDA": 9.2, "HSE06": 8.4}, {"member": "Be", "r²SCAN+rVV10": 8.0, "r²SCAN": 7.5, "PBEsol": 8.9, "LDA": 9.4, "HSE06": 8.4}, {"member": "Sr", "r²SCAN+rVV10": 8.3, "r²SCAN": 7.9, "PBEsol": 9.2, "LDA": 9.7, "HSE06": 8.6}], "agreement": {"margin": 0.15, "all methods": {"on_each_member's_sign": {"agree": 5, "disagree": 0}, "on_each_pair's_order": {"agree": 9, "disagree": 0, "too_close_to_tell": 1}}, "r²SCAN against r²SCAN+rVV10": {"on_each_member's_sign": {"agree": 5, "disagree": 0}, "on_each_pair's_order": {"agree": 9, "disagree": 0, "too_close_to_tell": 1}, "mean_difference": -0.48, "mean_absolute_difference_as_percent_of_the_mean_size": 5.7, "mean_absolute_difference_in_changes_between_members_as_percent_of_their_mean_size": 6.1}, "PBEsol against r²SCAN+rVV10": {"on_each_member's_sign": {"agree": 5, "disagree": 0}, "on_each_pair's_order": {"agree": 9, "disagree": 0, "too_close_to_tell": 1}, "mean_difference": 0.88, "mean_absolute_difference_as_percent_of_the_mean_size": 10.4, "mean_absolute_difference_in_changes_between_members_as_percent_of_their_mean_size": 6.1}, "LDA against r²SCAN+rVV10": {"on_each_member's_sign": {"agree": 5, "disagree": 0}, "on_each_pair's_order": {"agree": 9, "disagree": 0, "too_close_to_tell": 1}, "mean_difference": 1.4, "mean_absolute_difference_as_percent_of_the_mean_size": 16.5, "mean_absolute_difference_in_changes_between_members_as_percent_of_their_mean_size": 21.2}, "HSE06 against r²SCAN+rVV10": {"on_each_member's_sign": {"agree": 5, "disagree": 0}, "on_each_pair's_order": {"agree": 9, "disagree": 0, "too_close_to_tell": 1}, "mean_difference": 0.36, "mean_absolute_difference_as_percent_of_the_mean_size": 4.2, "mean_absolute_difference_in_changes_between_members_as_percent_of_their_mean_size": 9.1}}}, {"quantity": "the wurtzite phase's C33, in GPa", "methods_and_checks": ["DFT, for one domain at 0 K, from structures that the learned potential PET-MAD proposed. Each functional has its own relaxations. Against measurements, the stiffness of stress-free cells in r²SCAN+rVV10 had errors of −16 to +14% (19 values) in AlN and its alloys."], "members": [{"member": "Mg", "r²SCAN+rVV10": 342.0, "r²SCAN": 342.0, "PBEsol": 314.0, "LDA": 328.0, "HSE06": 338.0}, {"member": "Ca", "r²SCAN+rVV10": 327.0, "r²SCAN": 327.0, "PBEsol": 300.0, "LDA": 314.0, "HSE06": 324.0}, {"member": "Zn", "r²SCAN+rVV10": 353.0, "r²SCAN": 352.0, "PBEsol": 325.0, "LDA": 340.0, "HSE06": 348.0}, {"member": "Be", "r²SCAN+rVV10": 354.0, "r²SCAN": 354.0, "PBEsol": 325.0, "LDA": 340.0, "HSE06": 350.0}, {"member": "Sr", "r²SCAN+rVV10": 329.0, "r²SCAN": 328.0, "PBEsol": 303.0, "LDA": 317.0, "HSE06": 326.0}], "agreement": {"margin": 1.5, "all methods": {"on_each_member's_sign": {"agree": 5, "disagree": 0}, "on_each_pair's_order": {"agree": 8, "disagree": 0, "too_close_to_tell": 2}}, "r²SCAN against r²SCAN+rVV10": {"on_each_member's_sign": {"agree": 5, "disagree": 0}, "on_each_pair's_order": {"agree": 8, "disagree": 0, "too_close_to_tell": 2}, "mean_difference": -0.4, "mean_absolute_difference_as_percent_of_the_mean_size": 0.1, "mean_absolute_difference_in_changes_between_members_as_percent_of_their_mean_size": 3.8}, "PBEsol against r²SCAN+rVV10": {"on_each_member's_sign": {"agree": 5, "disagree": 0}, "on_each_pair's_order": {"agree": 9, "disagree": 0, "too_close_to_tell": 1}, "mean_difference": -27.6, "mean_absolute_difference_as_percent_of_the_mean_size": 8.1, "mean_absolute_difference_in_changes_between_members_as_percent_of_their_mean_size": 9.0}, "LDA against r²SCAN+rVV10": {"on_each_member's_sign": {"agree": 5, "disagree": 0}, "on_each_pair's_order": {"agree": 9, "disagree": 0, "too_close_to_tell": 1}, "mean_difference": -13.2, "mean_absolute_difference_as_percent_of_the_mean_size": 3.9, "mean_absolute_difference_in_changes_between_members_as_percent_of_their_mean_size": 6.4}, "HSE06 against r²SCAN+rVV10": {"on_each_member's_sign": {"agree": 5, "disagree": 0}, "on_each_pair's_order": {"agree": 9, "disagree": 0, "too_close_to_tell": 1}, "mean_difference": -3.8, "mean_absolute_difference_as_percent_of_the_mean_size": 1.1, "mean_absolute_difference_in_changes_between_members_as_percent_of_their_mean_size": 6.4}}}]}